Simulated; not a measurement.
{"material": "amorphous As₃₉S₆₁", "nominal_atomic_percent": {"As": 39.0, "S": 61.0}, "how_its_cells_were_made": "A learned potential (a NEP) cooled 6 melts of about 100 atoms (starting temperature 1200 K) at 0.7 K/ps, under 0.3 GPa, and another, PET-MAD, annealed them. VASP, in r²SCAN+rVV10 without spin, then relaxed each glass's atoms and volume at 0 K. The melts were cooled under a load, which was chosen to bring six trial glasses near their measured densities. So fast a quench leaves more disorder than a real glass has, and the composition may really crystallise or unmix.", "cell": "Number 6 of 6. One cell's values scatter about the glass's.", "atoms_in_the_cell": {"As": 40, "S": 62}, "structure": {"method": "A learned potential's quench, last relaxed in r²SCAN+rVV10 by our DFT code.", "cubic_cell_side_angstrom": 13.83, "positions_angstrom": {"As": [[13.34, 3.48, 4.66], [0.35, 13.42, 8.91], [2.98, 13.62, 11.26], [1.33, 10.49, 6.79], [1.72, 5.76, 5.57], [11.32, 9.56, 10.63], [2.7, 4.41, 13.79], [10.92, 4.09, 0.87], [8.08, 4.22, 12.65], [5.56, 12.42, 9.23], [13.41, 1.77, 13.0], [6.89, 10.52, 11.45], [4.59, 11.44, 4.68], [10.56, 6.99, 6.33], [1.56, 0.8, 0.58], [8.42, 0.71, 12.54], [13.14, 8.82, 2.95], [0.89, 0.79, 5.73], [6.27, 10.61, 1.95], [12.93, 11.04, 4.22], [7.9, 5.21, 2.4], [5.05, 8.13, 0.52], [7.96, 8.57, 5.68], [1.51, 6.13, 11.39], [4.33, 3.55, 6.7], [8.58, 13.79, 7.49], [4.77, 6.44, 8.76], [10.61, 13.02, 5.18], [13.64, 7.36, 8.02], [11.92, 4.73, 9.39], [10.16, 7.32, 1.42], [7.67, 0.43, 1.84], [13.58, 11.32, 0.56], [11.39, 1.91, 7.94], [12.78, 7.65, 12.77], [6.57, 2.42, 4.45], [7.51, 7.36, 11.99], [4.85, 3.99, 3.38], [11.62, 13.03, 11.23], [3.87, 8.34, 6.3]], "S": [[10.64, 7.86, 11.99], [8.44, 3.35, 3.65], [3.13, 0.95, 5.16], [10.16, 9.16, 5.73], [5.32, 9.5, 3.74], [9.43, 1.35, 9.0], [10.76, 11.17, 12.22], [7.68, 12.23, 10.13], [0.56, 2.88, 6.6], [4.32, 4.21, 8.86], [6.66, 11.7, 5.95], [13.24, 5.53, 12.04], [13.06, 10.17, 7.2], [2.2, 6.61, 13.58], [12.05, 13.81, 13.34], [10.43, 4.15, 12.49], [11.38, 7.31, 8.44], [1.72, 12.43, 0.16], [13.51, 6.77, 5.8], [3.29, 1.22, 13.03], [5.43, 6.68, 6.61], [6.81, 13.42, 13.71], [13.51, 8.94, 10.99], [7.89, 8.8, 10.27], [1.58, 1.11, 10.04], [4.61, 10.4, 0.44], [2.8, 7.45, 4.51], [5.0, 4.63, 0.04], [0.86, 9.55, 1.54], [8.4, 6.79, 7.0], [11.17, 9.29, 1.87], [0.25, 5.2, 8.78], [12.42, 2.47, 9.86], [4.97, 0.45, 10.43], [6.02, 5.88, 3.43], [9.36, 6.61, 3.44], [9.24, 11.8, 3.77], [7.18, 8.53, 1.11], [7.3, 2.44, 11.53], [3.81, 1.33, 7.05], [1.2, 4.69, 3.65], [12.04, 6.06, 1.3], [6.86, 10.1, 7.14], [4.83, 10.67, 10.49], [2.81, 7.58, 8.17], [9.31, 1.02, 5.61], [12.82, 12.39, 2.42], [5.04, 12.75, 3.02], [6.58, 3.34, 6.53], [5.25, 7.66, 12.1], [9.57, 12.98, 2.15], [1.25, 11.51, 4.7], [12.88, 2.93, 1.05], [2.36, 4.04, 11.58], [8.98, 1.82, 0.62], [13.71, 1.39, 3.8], [2.11, 12.15, 8.2], [7.7, 5.47, 10.77], [5.44, 3.11, 1.33], [10.97, 4.07, 7.38], [13.59, 12.06, 10.62], [10.2, 12.19, 7.25]]}}, "density": {"method": "The volume that VASP's r²SCAN+rVV10 gave after the learned potential's quench.", "known_error": "It was about 4% under the measured density in 32 chalcogenide glasses and films.", "g_per_cm3": 3.13}, "thermal_conductivity": {"method": "Calculated by the harmonic theory of Allen and Feldman, in r²SCAN+rVV10 without spin, by our plane-wave PAW DFT code. That relaxed the cell's atoms again at its volume, to 0.003 eV/Å, and found its force constants by perturbation theory, at 300 eV and Γ. They were interpolated to 4×4×4 wavevectors. The long-ranged forces of the Born charges are left out in this cell, where the filled and empty levels at that k-point, which may be a defect's, lie within 0.5 eV, and the levels there are smeared by 0.05 eV. A mode's diffusivity sums its couplings to the others by the heat flux, and we gave that sum's delta function a Gaussian's standard deviation of 0.54 meV, which is four spacings of the lower half of the modes. The modes have Bose–Einstein statistics, and the structure is frozen at every temperature. Anharmonicity, the long free paths of sound waves, any electrons' heat and a film's interfaces are left out.", "known_error": "It usually reads low, and it failed its check on changes. For about 35 chalcogenide glasses and films at room temperature, it gave a median of about 0.75 of the measured value, and 0.6 to 1.15 for eight in ten. Most bulk selenides read about 0.7, as did Ge₂Sb₂Te₅, the best-measured film, while one laboratory's films and two Te-rich glasses mostly read high. It followed the changes among bulk Ge–Ga–Se glasses, but among like tellurides it did worse than assuming none. Other temperatures are unchecked, and many such glasses soften or crystallise below 600 K.", "at_300_k_w_per_m_k": 0.195, "along_x_y_and_z_at_300_k_w_per_m_k": [0.188, 0.219, 0.178], "by_temperature_w_per_m_k": {"100 K": 0.162, "150 K": 0.178, "200 K": 0.187, "250 K": 0.192, "300 K": 0.195, "400 K": 0.198, "500 K": 0.2, "600 K": 0.201}}, "run_times": ["r²SCAN+rVV10 relaxation, perturbation theory and Allen–Feldman sums in our DFT code (102 atoms): 632 s on 16 vCPUs (AMD EPYC)."]}